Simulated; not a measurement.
{"formula": "Hf2TiNi2Pd2As4", "space_group": "Pm", "property": "band gap", "method": {"name": "HSE06, without phonons or spin–orbit coupling, but for the values that name the coupling", "program": "dft", "known_error": "In our tests HSE06 closed several narrow gaps, of up to 0.3 eV, and an optical one of 0.75 eV. A zero can also be false where the real crystal has a lower symmetry."}, "structure": {"cell": {"a": 6.4, "b": 3.787, "c": 7.482, "beta": 91.47}, "sites": [["Hf", "1a", 0, 0, 0], ["Hf", "1b", 0.0744, 0.5, 0.3799], ["Ti", "1a", 0.504, 0, 0.8836], ["Ni", "1b", 0.1661, 0.5, 0.7503], ["Ni", "1b", 0.6882, 0.5, 0.1288], ["Pd", "1a", 0.3864, 0, 0.2682], ["Pd", "1a", 0.9005, 0, 0.6258], ["As", "1a", 0.3073, 0, 0.5924], ["As", "1a", 0.7782, 0, 0.3041], ["As", "1b", 0.3001, 0.5, 0.0514], ["As", "1b", 0.7665, 0.5, 0.8167]], "relaxed_in": "r²SCAN", "starting_structure": "a calculated one from the Open Quantum Materials Database"}, "values": {"band_gap_eV": 0.0, "band_gap_with_spin_orbit_eV": 0.0}, "ground_state": {"method": "r²SCAN", "program": "dft", "energy_above_hull_meV_per_atom": 13, "band_gap_eV": 0.0, "band_gap_with_spin_orbit_eV": 0.0, "magnetic_order": "none"}, "notes_on_the_results": {"notes": ["The valence and conduction bands overlap, by at least 0.29 eV.", "When HSE06 is made self-consistent with spin–orbit coupling, any gap is still under 0.05 eV."]}, "run_times": {"this_property": ["HSE06 single point with band energies (11 atoms, 105 k-points, bands at 15 k-points): 59 s on 16 vCPUs (AMD EPYC).", "HSE06+SOC single point with band energies (11 atoms, 105 k-points, bands at 2 k-points): 5.0 min on 32 vCPUs (AMD EPYC).", "Together these used 2.9 vCPU-hours."]}}